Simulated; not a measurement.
{"formula": "CeMgInCl6", "space_group": "P-31c", "property": "magnetic ground state among collinear orders", "method": {"name": "r²SCAN+U (U = 1 eV on Ce)", "program": "dft", "known_error": "On oxides and halides of Ce and uranium we have tested it on only two measured magnets, which are too few to give its error."}, "notes": ["The moments are spins alone, and a site's is that within a sphere whose radius is about 0.4 of its atom's shortest bond.", "This is the lowest state found from seven collinear starts.", "In our tests on UO₂, CeO₂ and CeF₃, the gap in r²SCAN+U was about 1 to 3 eV too narrow (against the measured gaps in Chen and Kaltsoyannis, J. Phys. Chem. C 126, 11426, 2022; Lukens et al., Chemical Science, 2023; and Itoh et al., Journal of Luminescence, 2009)."], "caution": "Some of these results are doubtful; see the notes after them.", "structure": {"cell": {"a": 6.934, "c": 13.526}, "sites": [["Ce", "2c", "1/3", "2/3", 0.25], ["Mg", "2d", "2/3", "1/3", 0.25], ["In", "2b", 0, 0, 0], ["Cl", "12i", 0.0274, 0.3829, 0.641]], "relaxed_in": "r²SCAN+U (U = 1 eV on Ce)", "starting_structure": "a calculated one from the Alexandria database"}, "values": {"magnetic_order": "ferromagnetic", "kind_of_order_is_decided_in_this_method": false, "net_moment_μB_per_formula_unit": 1.0, "magnetisation_T": 0.041, "site_moments_μB": {"Ce": 0.99}}, "ground_state": {"method": "r²SCAN+U", "program": "dft", "energy_above_hull_meV_per_atom": 49}, "notes_on_the_results": {"notes": ["The lowest orders that were compared lie within 1 meV per magnetic atom of each other, so in this method the crystal would order only below about 10 K, if at all, unless other pairs of spins couple more strongly.", "The magnetic order is undecided, since the lowest states are too close to rank with confidence. One of them has opposed spins and no net moment, and the values are for another.", "The electrons with a U may settle in several states, and this is the lowest that a search found in this cell. The moment on Ce is the spin alone, without the orbital moment, which opposes the spin and is usually larger. A run that starts from free atoms' orbitals, with high parallel spins, ends instead in another insulating state. That lies 26 meV per atom above the lowest state that a search of the orbitals finds, with both on a starting guess that a learned potential had relaxed and DFT hadn't."]}}